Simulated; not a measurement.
{"formula": "C10H12N4O", "space_group": "P2/c", "property": "refractive index and optical absorption", "method": {"name": "r²SCAN+rVV10 by independent particles, moved to HSE06's gap, without excitons, local fields, phonons or spin–orbit coupling", "program": "dft", "known_error": "In our tests on three crystals of molecules or rare-gas atoms the refractive index was 6 to 9% too high, partly because their relaxed cells are denser than the measured ones."}, "notes": ["Local fields, which are strong in a molecule or a molecular ion, would lower the index most along its bonds, and can halve the birefringence, though they hardly changed a carbonate's.", "The onsets rest on HSE06's gap, which is too narrow in such crystals, and leave out excitons, which lower a real edge and so take back much of that error, or reverse it. In our two tests, that gap lay 0.3 and 0.4 eV above the measured edge of absorption.", "Coordinates of k are in the reciprocal axes of the conventional cell."], "caution": "The crystal's structure or ground state is in some doubt; see the notes after the results.", "values": {"refractive_index_at_long_wavelengths": 2.02, "electronic_permittivity": 4.07, "refractive_index_at_589_nm": 2.33, "refractive_index_at_589_nm_by_polarisation": {"nearly perpendicular to the ab plane": 1.63, "along b": 2.1, "at 3° from a": 3.03}, "birefringence_at_long_wavelengths": 0.882, "birefringence_at_589_nm": 1.398, "abbe_number": null, "onset_of_direct_absorption_at_1_per_μm_eV": 2.47, "onset_above_band_gap_eV": 0.05, "onset_of_direct_absorption_at_10_per_μm_eV": 2.75, "direct_absorption_at_589_nm_per_μm": 0, "efficiency_of_an_ideal_solar_cell_0.5_μm_thick_by_direct_absorption_percent": 12.5}, "structure": {"cell": {"a": 11.871, "b": 6.38, "c": 6.63, "beta": 105.06}, "sites": [["C", "4g", 0.1424, 0.0195, 0.0018], ["C", "4g", 0.2298, 0.1584, 0.9718], ["C", "4g", 0.3085, 0.4458, 0.8745], ["C", "4g", 0.3486, 0.1196, -0.0001], ["C", "4g", 0.3981, 0.3009, 0.9392], ["H", "4g", 0.0123, 0.3107, 0.1403], ["H", "4g", 0.1275, 0.4295, 0.8494], ["H", "4g", 0.1669, 0.1449, 0.5312], ["H", "4g", 0.3099, 0.3975, 0.3135], ["H", "4g", 0.3922, -0.0245, 0.0602], ["H", "4g", 0.488, 0.3262, 0.9405], ["O", "2e", 0, 0.4064, 0.25], ["N", "4g", 0.0368, 0.0809, 0.9913], ["N", "4g", 0.208, 0.3592, 0.8956]], "relaxed_in": "r²SCAN+rVV10", "starting_structure": "a measured one from the Crystallography Open Database"}, "ground_state": {"method": "r²SCAN+rVV10", "program": "dft", "energy_above_hull_meV_per_atom": 220, "magnetic_order": "none"}, "notes_on_the_results": {"notes": ["Every transition is moved up by 0.60 eV, which makes the least direct gap 2.47 eV, as in HSE06. The band gap in HSE06 is 2.42 eV, and without phonons nothing is absorbed between the two.", "The transition across r²SCAN+rVV10's least direct gap, at the zone-boundary point k = (0.5, 0, 0), is weak: its Kane energy 2|p|²/m is 0.44 eV, as a mean over polarisations. The first transition at that point whose mean Kane energy is 1 eV or more lies 0.50 eV higher.", "Some polarisation reaches 1 per μm at 2.47 eV, and at 3.05 eV all of them do, a spread of 0.58 eV. The first polarisation lies along b and the last nearly perpendicular to the ab plane, 90° apart.", "Up to 9 eV, the mean ε₂, smoothed by 0.1 eV, has peaks of 11 at 3.1 eV, 0.96 at 4.3 eV, 2.2 at 5.9 eV and 2.5 at 7.5 eV.", "The mean index rises by 0.5150 from 656 to 486 nm, for an Abbe number of 2.6, which doesn't count, since the crystal absorbs at or near those wavelengths.", "Sunlight (AM1.5G) offers 7.3 mA/cm² above the band gap of 2.42 eV, of which a film 500 nm thick on a mirror, with no reflection at its front, absorbs 6.4 by direct transitions. With only the radiative loss of a perfect absorber with that gap, a film's efficiency would be 12.5%.", "The remaining notes are on the crystal's structure and ground state.", "Its volume ends 8% smaller than in the measured structure from which it began. The calculation leaves out thermal and zero-point expansion.", "In our tests on crystals of molecules, so narrow a gap in r²SCAN+rVV10 was typically 25 to 40% narrower than HSE06's, which may itself be too narrow."]}, "run_times": {"this_property": ["HSE06 single point with band energies (54 atoms, 24 k-points, bands at 5 k-points): 29 s on 32 vCPUs (AMD EPYC).", "r²SCAN+rVV10 single point with independent-particle optics (54 atoms, 36 k-points, 201 bands, k·p interpolation between the k-points): 34 s on 16 vCPUs (AMD EPYC).", "r²SCAN+rVV10 single point with independent-particle optics (54 atoms, 36 k-points, 1 k-point for the optics, 69 empty bands): 17 s on 16 vCPUs (AMD EPYC).", "Together these used 29 vCPU-minutes."]}}